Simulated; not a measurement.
{"formula": "Ba2ZnO3", "space_group": "C2/c", "property": "refractive index and optical absorption", "method": {"name": "r²SCAN by independent particles, moved to HSE06's gap, without excitons, local fields, phonons or spin–orbit coupling", "program": "dft", "known_error": "In our tests on 54 crystals with direct gaps over 1.2 eV, it missed the refractive index measured below the gap by 3% on average, while Abbe numbers were about a quarter too high, and absorption near the edge was often only half the measured."}, "notes": ["The remaining notes are on the crystal's structure and ground state.", "A crystal with this formula and space group has been made, but this one began from another, predicted structure, and needn't have the same arrangement of atoms.", "The gap in r²SCAN is typically 20 to 30% too narrow, by our tests."], "values": {"refractive_index_at_long_wavelengths": 1.92, "electronic_permittivity": 3.7, "refractive_index_at_589_nm": 1.96, "refractive_index_at_589_nm_by_polarisation": {"at 6° from c": 1.95, "nearly perpendicular to the bc plane": 1.97, "along b": 1.97}, "birefringence_at_long_wavelengths": 0.019, "birefringence_at_589_nm": 0.021, "abbe_number": 32, "onset_of_direct_absorption_at_1_per_μm_eV": 4.61, "onset_above_band_gap_eV": 0.12, "onset_of_direct_absorption_at_10_per_μm_eV": 5.57, "direct_absorption_at_589_nm_per_μm": 0, "efficiency_of_an_ideal_solar_cell_0.5_μm_thick_by_direct_absorption_percent": 0.0}, "structure": {"cell": {"a": 10.648, "b": 6.598, "c": 6.818, "beta": 112.9}, "sites": [["Ba", "8f", 0.1628, 0.1643, 0.1909], ["Zn", "4e", 0, 0.6003, 0.25], ["O", "4e", 0, 0.8922, 0.25], ["O", "8f", 0.1588, 0.4783, 0.447]], "relaxed_in": "r²SCAN", "starting_structure": "a calculated one from the Alexandria database"}, "ground_state": {"method": "r²SCAN", "program": "dft", "energy_above_hull_meV_per_atom": 48, "magnetic_order": "none"}, "notes_on_the_results": {"notes": ["Every transition is moved up by 0.97 eV, which makes the least direct gap 4.53 eV, as in HSE06. The band gap in HSE06 is 4.49 eV, and without phonons nothing is absorbed between the two.", "The transition across r²SCAN's least direct gap, at Γ, is allowed: its Kane energy 2|p|²/m is 1.34 eV, as a mean over polarisations. Another strong transition lies only 0.11 eV higher, and isn't counted.", "Some polarisation reaches 1 per μm at 4.54 eV, and at 5.06 eV all of them do, a spread of 0.52 eV. The first polarisation lies at 50° from c and the last at 32° from a, 85° apart.", "Up to 12 eV, the mean ε₂, smoothed, has peaks of 4.7 at 6.7 eV and 4.4 at 7.4 eV.", "The onsets share the error of HSE06's gap. In our tests on crystals other than halides to which it gave 4 to 6 eV, HSE06 missed 14 measured band gaps by 0.4 eV on average, nearly always too narrow, and 28 edges of absorption by as much, either way.", "The remaining notes are on the crystal's structure and ground state.", "The crystal lies 48 meV per atom above another structure of this formula, a measured one (COD 2002534) in space group C2/c too but with its atoms arranged differently."]}, "run_times": {"this_property": ["HSE06 single point with band energies (12 atoms, 3×3×3 k-mesh, bands at 7 k-points): 15 s on 16 vCPUs (AMD EPYC).", "r²SCAN single point with independent-particle optics, 2 runs (12 atoms, 72 k-points): 11 s (1 k-point for the optics, 44 empty bands) and 4.2 min (64 empty bands) on 4 vCPUs (AMD EPYC).", "Together these used 22 vCPU-minutes."]}}